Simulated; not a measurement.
{"formula": "BeSnAsP", "space_group": "I2_12_12_1", "property": "shifts of the vibrations at Γ with pressure", "method": {"name": "harmonic modes at Γ, from force constants by perturbation theory in r²SCAN, in cells with 2% less and more volume, with the shape and atoms relaxed", "program": "The DFT code, with our own scripts for the modes and their slopes", "known_error": "In our tests on 14 insulators without moments, half of 62 measured slopes, all under 10 cm⁻¹ per GPa, were met within 0.4, and nine in ten within 1.1."}, "notes": ["A Grüneisen parameter is −d ln ν/d ln V, and a slope is that times the frequency over the bulk modulus, both at zero pressure and 0 K.", "In our tests, two codes' Grüneisen parameters differed by up to 0.15 for lines above 170 cm⁻¹, and mostly by up to 0.4 for those from 90 to 150, and none under 90 was compared. For a line near 90 cm⁻¹ that pressure softens fast, they were −5.9 and −4.4.", "Polar modes are taken at their transverse frequencies.", "The values leave out spin–orbit coupling."], "structure": {"cell": {"a": 5.509, "b": 5.508, "c": 11.087}, "sites": [["Be", "4c", 0, 0.25, 0.1321], ["Sn", "4c", 0, 0.25, 0.6268], ["As", "4b", 0.25, 0.443, 0], ["P", "4a", 0.2026, 0, 0.25]], "relaxed_in": "r²SCAN", "starting_structure": "a calculated one from the Open Quantum Materials Database"}, "values": {"highest_mode_slope_cm-1_per_GPa": 13.2, "highest_mode_gruneisen_parameter": 1.79, "least_gruneisen_parameter_of_modes_from_50_cm-1": -0.6, "modes": [{"frequency_cm-1": 93, "symmetry": "B3", "allowed_in": "Raman and infrared", "gruneisen_parameter": -0.6, "slope_cm-1_per_GPa": -0.7, "kinetic_energy_and_motion": "Sn 69%, As 21%"}, {"frequency_cm-1": 95, "symmetry": "B2", "allowed_in": "Raman and infrared", "gruneisen_parameter": -0.6, "slope_cm-1_per_GPa": -0.7, "kinetic_energy_and_motion": "Sn 74%"}, {"frequency_cm-1": 123, "symmetry": "A", "allowed_in": "Raman", "gruneisen_parameter": 0.2, "slope_cm-1_per_GPa": 0.3, "kinetic_energy_and_motion": "Sn 71%, As 23%"}, {"frequency_cm-1": 136, "symmetry": "B1", "allowed_in": "Raman and infrared", "gruneisen_parameter": 0.2, "slope_cm-1_per_GPa": 0.3, "kinetic_energy_and_motion": "As 57%, Sn 27%"}, {"frequency_cm-1": 145, "symmetry": "B3", "allowed_in": "Raman and infrared", "gruneisen_parameter": 0.1, "slope_cm-1_per_GPa": 0.3, "kinetic_energy_and_motion": "As 78%, Sn 16%"}, {"frequency_cm-1": 199, "symmetry": "B2", "allowed_in": "Raman and infrared", "gruneisen_parameter": 0.07, "slope_cm-1_per_GPa": 0.2, "kinetic_energy_and_motion": "P 67%, Be 17%, Sn 16%"}, {"frequency_cm-1": 214, "symmetry": "A", "allowed_in": "Raman", "gruneisen_parameter": 1.1, "slope_cm-1_per_GPa": 3.2, "kinetic_energy_and_motion": "As 75%, Sn 20%"}, {"frequency_cm-1": 217, "symmetry": "B1", "allowed_in": "Raman and infrared", "gruneisen_parameter": 1.05, "slope_cm-1_per_GPa": 3.1, "kinetic_energy_and_motion": "As 78%, Sn 15%"}, {"frequency_cm-1": 235, "symmetry": "B2", "allowed_in": "Raman and infrared", "gruneisen_parameter": 1.0, "slope_cm-1_per_GPa": 3.2, "kinetic_energy_and_motion": "As 51%, Sn 45%"}, {"frequency_cm-1": 238, "symmetry": "B3", "allowed_in": "Raman and infrared", "gruneisen_parameter": 1.12, "slope_cm-1_per_GPa": 3.6, "kinetic_energy_and_motion": "As 60%, Sn 40%"}, {"frequency_cm-1": 277, "symmetry": "B1", "allowed_in": "Raman and infrared", "gruneisen_parameter": 1.13, "slope_cm-1_per_GPa": 4.2, "kinetic_energy_and_motion": "P 66%, As 28%"}, {"frequency_cm-1": 295, "symmetry": "B3", "allowed_in": "Raman and infrared", "gruneisen_parameter": 0.99, "slope_cm-1_per_GPa": 4.0, "kinetic_energy_and_motion": "P 65%, Sn 25%"}, {"frequency_cm-1": 320, "symmetry": "A", "allowed_in": "Raman", "gruneisen_parameter": 1.0, "slope_cm-1_per_GPa": 4.3, "kinetic_energy_and_motion": "P 87%"}, {"frequency_cm-1": 324, "symmetry": "B2", "allowed_in": "Raman and infrared", "gruneisen_parameter": 1.06, "slope_cm-1_per_GPa": 4.7, "kinetic_energy_and_motion": "P 85%"}, {"frequency_cm-1": 332, "symmetry": "B1", "allowed_in": "Raman and infrared", "gruneisen_parameter": 0.97, "slope_cm-1_per_GPa": 4.4, "kinetic_energy_and_motion": "P 91%"}, {"frequency_cm-1": 457, "symmetry": "B2", "allowed_in": "Raman and infrared", "gruneisen_parameter": 1.62, "slope_cm-1_per_GPa": 10.1, "kinetic_energy_and_motion": "Be 97%; stretches Be–As"}, {"frequency_cm-1": 460, "symmetry": "B3", "allowed_in": "Raman and infrared", "gruneisen_parameter": 1.88, "slope_cm-1_per_GPa": 11.8, "kinetic_energy_and_motion": "Be 94%; stretches Be–As"}, {"frequency_cm-1": 511, "symmetry": "B3", "allowed_in": "Raman and infrared", "gruneisen_parameter": 1.54, "slope_cm-1_per_GPa": 10.7, "kinetic_energy_and_motion": "Be 87%; stretches Be–P"}, {"frequency_cm-1": 523, "symmetry": "B2", "allowed_in": "Raman and infrared", "gruneisen_parameter": 1.78, "slope_cm-1_per_GPa": 12.7, "kinetic_energy_and_motion": "Be 80%, P 20%; stretches Be–P"}, {"frequency_cm-1": 534, "symmetry": "A", "allowed_in": "Raman", "gruneisen_parameter": 1.71, "slope_cm-1_per_GPa": 12.4, "kinetic_energy_and_motion": "Be 95%; stretches Be–As and Be–P"}, {"frequency_cm-1": 542, "symmetry": "B1", "allowed_in": "Raman and infrared", "gruneisen_parameter": 1.79, "slope_cm-1_per_GPa": 13.2, "kinetic_energy_and_motion": "Be 81%, P 15%; stretches Be–P and Be–As"}], "bulk_modulus_GPa": 73, "percent_change_of_axes_for_1_percent_of_volume": {"a": 0.33, "b": 0.32, "c": 0.34}}, "ground_state": {"method": "r²SCAN", "program": "dft", "energy_above_hull_meV_per_atom": 8, "magnetic_order": "none"}, "notes_on_the_results": {"notes": ["A separate calculation of its harmonic spectrum, by frozen waves, found no imaginary mode at its own wavevectors.", "The remaining notes are on the crystal's structure and ground state.", "At its size, the gap in r²SCAN is typically 20 to 40% too narrow, by our tests, and can be under half the real one."]}, "run_times": {"this_property": ["r²SCAN relaxation in a fixed cell, 6 runs (8 atoms, 245 k-points): from 7 s (1 step) to 14 s (5 steps) on 16 vCPUs (AMD EPYC), summing to 61 s.", "r²SCAN DFPT Γ-point phonons with their ground state, 3 runs (8 atoms, 128 k-points): 18 to 23 s each on 16 vCPUs (AMD EPYC), summing to 59 s.", "Together these used 32 vCPU-minutes."]}}